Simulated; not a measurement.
{"formula": "MnPd6Sn", "space_group": "P4/mmm", "property": "Bader charges", "method": {"name": "r²SCAN, with Bader's analysis of the density", "program": "our DFT code", "known_error": "In our tests on over 100 crystals, our DFT code's and VASP's mean charges of an element differed by 0.01 e in the median, and by about 0.3 e at most, in perchlorates, where our DFT code's match a calculation with all the electrons."}, "notes": ["A Bader charge is not an oxidation state: in a salt it's usually smaller, and in an alloy it also counts how the atoms share the space.", "Our own script averages the atoms' charges, and gives any maximum of the density on a bond between two like atoms of a non-metal or metalloid to those atoms.", "Electrons between the atoms, as in an electride, count as an atom's unless the density has a maximum there.", "The values leave out spin–orbit coupling.", "The remaining notes are on the crystal's structure and ground state.", "r²SCAN can give a metal moments that are too large, or that the real one lacks, and can choose the wrong order."], "values": {"mean_charges_e": {"Mn": 0.96, "Pd": -0.31, "Sn": 0.89}, "mean_basin_volumes_Å3": {"Mn": 11.1, "Pd": 16.2, "Sn": 15.2}}, "structure": {"cell": {"a": 3.976, "c": 7.812}, "sites": [["Mn", "1a", 0, 0, 0], ["Pd", "1c", 0.5, 0.5, 0], ["Pd", "1d", 0.5, 0.5, 0.5], ["Pd", "4i", 0, 0.5, 0.2451], ["Sn", "1b", 0, 0, 0.5]], "relaxed_in": "r²SCAN", "starting_structure": "a calculated one from the Alexandria database"}, "ground_state": {"method": "r²SCAN", "program": "our DFT code", "energy_above_hull_meV_per_atom": 13, "magnetic_order": "ferromagnetic"}, "run_times": {"this_property": ["Our DFT code, r²SCAN single point with Bader charges (8 atoms, 784 k-points, spin-polarised): 79 s on 4 vCPUs (AMD EPYC)."]}}